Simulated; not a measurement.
{"formula": "KVO2(SO4)", "space_group": "P2_12_12_1", "property": "orbital make-up of the electronic states", "method": {"name": "r²SCAN, with Löwdin's projections of the states", "program": "our DFT code", "known_error": "In our tests on 61 crystals, our DFT code and VASP agreed within 0.05 eV on a centre and 1 point on a share nine times in ten, but another choice of orbitals often changes a share by 10 to 60% of itself, and typically moves a centre by 0.1 eV, or by 0.3 for an early metal's d and 0.7 for a metal's p."}, "notes": ["Our DFT code projects the states on free atoms' orbitals, made orthogonal by Löwdin's method, and our own script averages over energy, so counts and shares are approximate.", "A shell's centre is the mean energy of the middle 80% of its filled states, over all its element's atoms, and its marks are the means around their 10% and 90% points. Its count includes its share of the bonds, so a formally empty shell has one too.", "What a shell has below the lowest energy that is counted, as in the 2s bands of N, O and F, is left out, so its count can be short.", "Energies are from the valence-band top, and states are counted down to −12 eV, or −17 for K 3p. A shell may have gaps between its marks, so its centre is a mean and needn't be a level. Weight in a distant band can pull a mark far out, and the centre too.", "The shares of the highest filled and the lowest empty state are means over any states that are degenerate with them. Those within 0.3 eV can differ, since a flatter band nearby can outweigh that state.", "The rest of the states lies in shells that aren't named, such as most elements' outer s, or in no orbital, as between the atoms. Most metals' empty p shells aren't projected on, so their neighbours' counts and shares take in part of that weight.", "The remaining notes are on the crystal's structure and ground state.", "In our tests on thirteen oxides of pentavalent V, the gap in r²SCAN was from 13% narrower than the measured one to 30% wider, and more often wider."], "values": {"filled_shells": {"K 3p": {"electrons_per_atom": 6.0, "centre_eV": -10.64, "lower_mark_eV": -10.7, "upper_mark_eV": -10.6}, "V 3d": {"electrons_per_atom": 2.9, "centre_eV": -3.14, "lower_mark_eV": -5.0, "upper_mark_eV": -1.6}, "S 3p": {"electrons_per_atom": 1.2, "centre_eV": -5.93, "lower_mark_eV": -6.5, "upper_mark_eV": -3.4}, "O 2p": {"electrons_per_atom": 4.8, "centre_eV": -2.5, "lower_mark_eV": -6.0, "upper_mark_eV": -0.3}}, "shares_within_0.3_eV_of_the_valence_band_top_percent": {"O 2p": 99, "the rest": 1}, "shares_within_0.3_eV_of_the_conduction_band_bottom_percent": {"V 3d": 88, "O 2p": 10, "the rest": 2}, "shares_of_the_highest_filled_state_percent": {"O 2p": 99, "the rest": 1}, "shares_of_the_lowest_empty_state_percent": {"V 3d": 91, "O 2p": 7, "the rest": 2}}, "structure": {"cell": {"a": 5.437, "b": 8.322, "c": 11.09}, "sites": [["K", "4a", 0.0286, 0.1911, 0.1388], ["V", "4a", 0.034, 0.6545, 0.9382], ["S", "4a", 0.0343, 0.0509, 0.7892], ["O", "4a", 0.0103, 0.9897, 0.4935], ["O", "4a", 0.0124, 0.1484, 0.8964], ["O", "4a", 0.1138, 0.8869, 0.8105], ["O", "4a", 0.1639, 0.2895, 0.49], ["O", "4a", 0.2, 0.5576, 0.7852], ["O", "4a", 0.2111, 0.1268, 0.6984]], "relaxed_in": "r²SCAN", "starting_structure": "a calculated one from the Materials Project"}, "ground_state": {"method": "r²SCAN", "program": "our DFT code", "energy_above_hull_meV_per_atom": 0, "magnetic_order": "none"}, "notes_on_the_results": {"notes": ["The highest energy at which K 3p holds most of the states is −10.56 eV, and the next band begins 1.80 eV above that."]}, "run_times": {"this_property": ["Our DFT code, r²SCAN single point with density of states (36 atoms, 45 k-points, 350-point k-mesh for the density of states): 2.0 min on 16 vCPUs (AMD EPYC)."]}}